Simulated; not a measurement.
{"formula": "Ti2CrGe2", "space_group": "P4/mbm", "property": "magnetic ground state among collinear orders", "method": {"name": "r²SCAN", "program": "dft", "known_error": "On metals of V to Ni other than oxides and halides in our tests, it told rightly whether a magnet has a net moment or is an antiferromagnet in 82 of 96, made strong magnets' net moments 14% too large on average, and gave moments to 13 of 22 that have no magnetic order. Its competing phases and elements may have used any of our builds. Put on one zero, their energies agreed within 0.13 meV per atom in nine of ten, but about one magnetic run in fifty ended in another state."}, "notes": ["The moments are spins alone, and a site's is that within a sphere whose radius is about 0.4 of its atom's shortest bond.", "The polarisation is averaged over about 0.1 eV.", "Moments that are too large can reverse the polarisation's sign, as they do in iron.", "r²SCAN puts the magnetic metals Cr, Fe and Co too low in energy beside many of their compounds, so one that has been made can seem unstable, most of all where that element is among its competing phases.", "In our tests r²SCAN made most magnetic metals' net moments too large, a few by over half. A weak moment can be several times too large, and even a large one may not be real."], "caution": "Some of these results are doubtful; see the notes after them.", "values": {"magnetic_order": "ferrimagnetic", "kind_of_order_is_decided_in_this_method": true, "net_moment_μB_per_formula_unit": 1.15, "magnetisation_T": 0.17, "site_moments_μB": {"Ti": -0.59, "Cr": 2.59}, "spin_polarisation_at_fermi_level_percent": 14, "list_of_orders": [{"order": "parallel spins on Cr with Ti opposed", "energy_meV_per_magnetic_atom": 0}, {"order": "spins opposed in none of the Cr–Cr pairs at 3.66 Å, half at 4.61 Å and all at 6.51 Å", "energy_meV_per_magnetic_atom": 69}, {"order": "spins opposed in none of the Cr–Cr pairs at 3.66 Å, half at 4.61 Å and half at 6.51 Å", "energy_meV_per_magnetic_atom": 69}, {"order": "spins opposed in half of the Cr–Cr pairs at 3.66 Å, half at 4.61 Å and all at 6.51 Å", "energy_meV_per_magnetic_atom": 99}, {"order": "spins opposed in all of the Cr–Cr pairs at 3.66 Å, all at 4.61 Å and none at 6.51 Å", "energy_meV_per_magnetic_atom": 103}]}, "structure": {"cell": {"a": 6.513, "c": 3.662}, "sites": [["Ti", "4g", 0.1675, 0.6675, 0], ["Cr", "2b", 0, 0, 0.5], ["Ge", "4h", 0.3634, 0.8634, 0.5]], "relaxed_in": "r²SCAN", "starting_structure": "a calculated one from the Alexandria database"}, "ground_state": {"method": "r²SCAN", "program": "dft", "energy_above_hull_meV_per_atom": 58}, "notes_on_the_results": {"notes": ["By their coarse meshes of k-points, the list's energies can be several meV off.", "This is the lowest state found from 12 collinear starts. The list's distances and energies, per Cr, are from rougher runs with fewer k-points, on the structure relaxed from parallel spins. With the two compared states relaxed and with the full k-points, the best other state whose large spins aren't parallel lies 63 meV per Cr higher. The list leaves out further states, from +122 up."]}}